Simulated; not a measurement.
{"formula": "BaMnSe2", "space_group": "P2_1/c", "property": "lattice thermal conductivity", "of": {"temperature_K": 300}, "method": {"name": "the phonons' Boltzmann equation with three-phonon, four-phonon and isotope scattering but none by spins, and wave-like tunnelling between branches, on forces from r²SCAN+rVV10", "program": "The DFT code, phono3py 4.13 and FourPhonon 1.3, with our own scripts for the force constants", "known_error": "In our test of r²SCAN near 300 K on 44 crystals that are bonded in three dimensions, it lay typically 13% above single crystals' measured values and 50% above polycrystals', and one in ten was off by a factor of 2. None of those was a metal or a magnet, or held hydrogen."}, "notes": ["The crystal is taken as perfectly ordered, and any mixing of its elements on one kind of site, as in a solid solution, would usually lower the conductivity, and greatly if their masses differ widely.", "The conductivity is a mean over directions, for the perfect lattice as it is at 0 K, whether or not that survives to this temperature.", "The force constants were fitted to the forces in 86 randomly displaced supercells, with Born charges found by perturbation theory with PBEsol+U, on the crystal as relaxed in that, with a U of 3.9 eV on Mn.", "The forces are those of the antiferromagnetic state that was calculated, at 0 K. Heat that the spins carry is left out, and so is their scattering of phonons. That scattering would lower the lattice's part, above all where the spins are disordered. In our test at 300 K, MnF₂, MnO and MnTe, and NiO and Fe₂O₃ with a U, came out at 0.7 to 1.4 times their measured conductivities, but Cr₂O₃ at 3.4 times.", "The strongest bonds set the cubic forces' share, which says little of a loosely held atom.", "The carriers' medians are weighted by the heat that each mode carries, and that of the free path needn't be the product of the other two. These medians follow whichever modes still carry the heat, so more scattering can raise them.", "Branches are counted from the lowest at each wavevector.", "The phonons' mesh has 567 wavevectors, and a listed mode's share of the heat is that of all its equivalent wavevectors together. The modes nearest Γ also stand for the longer waves that the mesh misses, so their shares, and those of the lowest frequencies, depend on the mesh.", "Tunnelling between branches is in the conductivity, and is left out of the shares of the heat and of the medians.", "An element's sites are numbered in the order in which the structure lists them.", "The heat capacity and the diffusivity too are the vibrations' alone.", "Wavevectors q are in the reciprocal axes of the conventional cell.", "The remaining notes are on the crystal's structure and ground state.", "Without a U, the gap in r²SCAN+rVV10 of a compound with moments on an open d shell can be several times too narrow.", "r²SCAN+rVV10 can choose the wrong magnetic order, or give one to a crystal that really has none."], "structure": {"cell": {"a": 7.527, "b": 8.22, "c": 7.559, "beta": 98.24}, "sites": [["Ba", "4e", 0.1866, 0.0783, 0.3025], ["Mn", "4e", 0.338, 0.674, 0.2777], ["Se", "4e", 0.125, 0.7287, 0.5037], ["Se", "4e", 0.4177, 0.1122, 0.7152]], "relaxed_in": "r²SCAN+rVV10", "starting_structure": "a calculated one from the Alexandria database"}, "values": {"conductivity_W_per_m_K": 1.8, "conductivity_by_axis_W_per_m_K": {"a": 1.7, "b": 2.0, "c": 1.6}, "isotopically_pure_conductivity_W_per_m_K": 1.8, "conductivity_in_100_nm_grains_W_per_m_K": 1.3, "conductivity_by_axis_within_one_100_nm_grain_W_per_m_K": {"a": 1.2, "b": 1.5, "c": 1.2}, "frequency_below_which_heat_is_carried_in_100_nm_grains_cm-1": {"50%": 41, "90%": 109}, "percent_of_heat_by_the_lowest_three_branches_in_100_nm_grains": 58, "lattice_thermal_diffusivity_mm2_per_s": 1.3, "isochoric_heat_capacity_MJ_per_m3_K": 1.38, "heat_carriers": {"median_free_path_nm": 25, "median_speed_km_per_s": 1.7, "median_lifetime_ps": 13, "percent_of_heat_capacity_that_carries_half_the_heat": 1.1}, "frequency_below_which_heat_is_carried_cm-1": {"50%": 34, "90%": 96}, "percent_of_heat_by_frequency_cm-1": {"0 to 20": 24, "20 to 40": 36, "40 to 60": 16, "60 to 80": 9, "80 to 100": 6, "100 to 120": 3, "120 to 140": 1, "140 to 160": 1, "over 160": 4}, "percent_of_heat_by_branch": {"1": 23, "2": 23, "3": 23, "4": 4, "5": 1, "6": 1, "7 to 48": 24}, "modes_that_carry_the_most_heat": [{"branch": 3, "at": "q = (1/9, 0, 0)", "equivalent_wavevectors": 2, "frequency_cm-1": 18, "speed_km_per_s": 3.5, "lifetime_ps": 70, "percent_of_heat": 2.8}, {"branch": 3, "at": "q = (0, 1/7, 0)", "equivalent_wavevectors": 2, "frequency_cm-1": 24, "speed_km_per_s": 4.0, "lifetime_ps": 39, "percent_of_heat": 2.5}, {"branch": 3, "at": "q = (0, 1/7, 1/9)", "equivalent_wavevectors": 4, "frequency_cm-1": 29, "speed_km_per_s": 3.8, "lifetime_ps": 20, "percent_of_heat": 1.9}, {"branch": 3, "at": "q = (1/9, 1/7, 0)", "equivalent_wavevectors": 4, "frequency_cm-1": 31, "speed_km_per_s": 3.9, "lifetime_ps": 18, "percent_of_heat": 1.8}, {"branch": 3, "at": "q = (0, 0, 1/9)", "equivalent_wavevectors": 2, "frequency_cm-1": 16, "speed_km_per_s": 3.0, "lifetime_ps": 55, "percent_of_heat": 1.7}, {"branch": 1, "at": "q = (1/9, 0, −1/9)", "equivalent_wavevectors": 2, "frequency_cm-1": 12, "speed_km_per_s": 1.8, "lifetime_ps": 160, "percent_of_heat": 1.7}, {"branch": 1, "at": "q = (0, 1/7, 1/9)", "equivalent_wavevectors": 4, "frequency_cm-1": 14, "speed_km_per_s": 1.8, "lifetime_ps": 65, "percent_of_heat": 1.3}, {"branch": 1, "at": "q = (1/9, 1/7, 0)", "equivalent_wavevectors": 4, "frequency_cm-1": 14, "speed_km_per_s": 1.9, "lifetime_ps": 54, "percent_of_heat": 1.3}], "heat_capacity_weighted_anharmonic_linewidth_percent_of_frequency": 2.0, "cubic_forces_at_classical_thermal_displacements_percent_of_harmonic": 22, "four_phonon_percent_of_heat_carrying_phonons_scattering": 7, "tunnelling_percent_of_conductivity": 9}, "ground_state": {"method": "r²SCAN+rVV10", "program": "dft", "energy_above_hull_meV_per_atom": 41, "magnetic_order": "antiferromagnetic"}, "notes_on_the_results": {"notes": ["The conductivity would be 8% higher without four-phonon scattering, and unchanged in the relaxation-time approximation.", "Our own correction for the longest sound waves, which phono3py's mesh samples poorly, gives 11% of the conductivity.", "The grains' walls are taken to scatter every phonon. The conductivity in grains includes 0.16 W/(m K) of tunnelling, which was calculated again with the walls' scattering added to the modes' widths. The values by axis within one grain include tunnelling.", "Tunnelling isn't calculated again for the mean values without four-phonon scattering and with one isotope of each element, but is held at 0.16 W/(m K).", "By the fitted force constants, the lowest optical mode at Γ is 53 cm⁻¹, with 44% of its kinetic energy on Se (22% on Se2 and 22% on Se1), 35% on Ba and 20% on Mn; and the lowest mode of the waves that double the cell, at q = (1/2, 0, 0), is 33 cm⁻¹, moving the atoms mostly along c, with 47% of its kinetic energy on Ba, 33% on Se (25% on Se1) and 20% on Mn. Under 40 cm⁻¹ the fit can be off by tens of cm⁻¹, and can hide a weak instability. A mode can be low because its atoms are heavy, so these shares needn't show which atom is held most loosely.", "A separate calculation of its harmonic spectrum, by frozen waves, found no imaginary mode at its own wavevectors."]}, "run_times": {"this_property": ["Drawing of randomly displaced supercells: 2 s on 4 vCPUs (AMD EPYC).", "r²SCAN+rVV10 single point, 90 runs (spin-polarised): from 17 s (48 atoms, 4 k-points) to 2.0 min (80 atoms, 9 k-points) on 16 vCPUs, summing to 68 min.", "PBEsol+U single point (16 atoms, 3×3×3 k-mesh, spin-polarised): 19 s on 4 vCPUs (AMD EPYC).", "PBEsol+U single point (16 atoms, 90 k-points, spin-polarised): 22 s on 16 vCPUs (AMD EPYC).", "PBEsol+U relaxation (16 atoms, 3×3×3 k-mesh, spin-polarised, 5 steps): 15 s on 16 vCPUs (AMD EPYC).", "PBEsol+U single point with band energies, 4 runs (16 atoms, 90 k-points, spin-polarised): from 22 s (bands at 8 k-points) to 49 s (bands at 112 k-points) on 16 vCPUs (AMD EPYC), summing to 2.0 min.", "PBEsol+U DFPT permittivity and Born charges with their ground state (16 atoms, 36 k-points, further k-points of its own for the field's response, spin-polarised): 2.7 min on 16 vCPUs (AMD EPYC).", "phono3py and FourPhonon, phonon Boltzmann transport with three-phonon scattering and randomly sampled four-phonon processes, after a fit of force constants to given forces (16 atoms, 567 three-phonon q-points): 9.6 min on 16 vCPUs (AMD EPYC).", "Together these used 22 vCPU-hours."]}}